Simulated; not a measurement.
{"formula": "Tl4GeS4", "space_group": "Cc", "property": "Bader charges", "method": {"name": "r²SCAN+rVV10, with Bader's analysis of the density", "program": "our DFT code", "known_error": "In our tests on over 100 crystals, our DFT code's and VASP's mean charges of an element differed by 0.01 e in the median, and by about 0.3 e at most, in perchlorates, where our DFT code's match a calculation with all the electrons."}, "notes": ["A Bader charge is not an oxidation state: in a salt it's usually smaller, and in an alloy it also counts how the atoms share the space.", "Our own script averages the atoms' charges, and gives any maximum of the density on a bond between two like atoms of a non-metal or metalloid to those atoms.", "The values leave out spin–orbit coupling.", "The remaining notes are on the crystal's structure and ground state.", "The gap in r²SCAN+rVV10 is typically 20 to 30% too narrow, by our tests.", "With spin–orbit coupling a gap in r²SCAN+rVV10 is usually too narrow, so it needn't be nearer the real one than the gap without."], "structure": {"cell": {"a": 12.585, "b": 11.177, "c": 7.548, "beta": 112.21}, "sites": [["Tl", "4a", 0, 0.007, 0], ["Tl", "4a", 0.0919, 0.2939, 0.9849], ["Tl", "4a", 0.1627, 0.3714, 0.5048], ["Tl", "4a", 0.2978, 0.1136, 0.4102], ["Ge", "4a", 0.3719, 0.2121, 0.9559], ["S", "4a", 0.2009, 0.1444, 0.7662], ["S", "4a", 0.3459, 0.3602, 0.1311], ["S", "4a", 0.4582, 0.2812, 0.7704], ["S", "4a", 0.4701, 0.0606, 0.1367]], "relaxed_in": "r²SCAN+rVV10", "starting_structure": "a measured one from the Crystallography Open Database"}, "values": {"mean_charges_e": {"Tl": 0.59, "Ge": 1.41, "S": -0.94}, "mean_basin_volumes_Å3": {"Tl": 29.8, "Ge": 12.4, "S": 28.5}}, "ground_state": {"method": "r²SCAN+rVV10", "program": "our DFT code", "energy_above_hull_meV_per_atom": 0, "magnetic_order": "none"}, "run_times": {"this_property": ["Our DFT code, r²SCAN+rVV10 single point with Bader charges (18 atoms, 80 k-points): 20 s on 16 vCPUs (AMD EPYC)."]}}